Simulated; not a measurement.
{"formula": "GaP", "space_group": "P6_3mc", "property": "point defect", "of": {"defect": "Ga vacancy"}, "method": {"name": "HSE06 supercell at one k-point, with the atoms held where r²SCAN left them after a search in PBEsol, and corrected for its size", "program": "VASP 6.6.1, with our DFT code for the band gap and the permittivities, and pydefect 0.10.1 for the correction", "known_error": "This sort of defect wasn't checked systematically, but donors' levels deeper than 0.1 eV were 0.3 eV from measured ones on average, and anion vacancies' 0.5 eV."}, "notes": ["Charges from +1 to −3 were calculated, in a supercell of 48 atoms whose images lie 10.0 Å apart. There, at one mean-value k-point, away from Γ, VASP relaxed 27 defect structures with PBEsol, and then, with r²SCAN, the best at each charge that the defect held. A relaxation stops, often at its first step in the second functional, once it is predicted to gain under 4 meV more in the first or 8 meV in the second, and that gain is counted. One that runs out of steps may have up to 50 meV left. The size correction (after Kumagai and Oba) uses a static permittivity of 10.9 to 11.6 by axis.", "At a charge of −1 or above, the vacancy's holes can bond the anions around it in many ways. So further starting structures brought those anions together, or moved one towards the empty site. The most promising new structures, if any, were also relaxed in r²SCAN, and count where it finds them clearly lower. A still lower one isn't ruled out.", "The remaining notes are on the crystal's structure and ground state.", "The gap in r²SCAN is typically 20 to 30% too narrow, by our tests."], "caution": "Some of these results are doubtful; see the notes after them.", "structure": {"cell": {"a": 3.844, "c": 6.334}, "sites": [["Ga", "2b", "1/3", "2/3", 0], ["P", "2b", "1/3", "2/3", 0.3739]], "relaxed_in": "r²SCAN", "starting_structure": "a calculated one from the Open Quantum Materials Database"}, "values": {"host_band_gap_eV": 2.17, "stable_charges": [1, -2, -3], "further_charges_may_be_stable": true, "transition_levels": [{"charges": "+1/-2", "above_valence_band_eV": 0.9, "below_conduction_band_eV": 1.27}, {"charges": "-2/-3", "above_valence_band_eV": 1.18, "below_conduction_band_eV": 0.98}]}, "ground_state": {"method": "r²SCAN", "program": "our DFT code", "energy_above_hull_meV_per_atom": 10, "magnetic_order": "none"}, "notes_on_the_results": {"notes": ["VASP then ran HSE06 on five of the defect's structures and on the perfect cell, with the atoms held. Those are the states that were stable in r²SCAN or might become so, and the hybrid hasn't tested any other charge. The valence-band top is the perfect cell's highest level, moved by r²SCAN's step from its k-point to the true top, and the gap of 2.2 eV is HSE06's by our DFT code.", "A hybrid can put a charge's structures and spins in another order than r²SCAN does, and tends to favour bonds between anions. So any other one that r²SCAN had relaxed was to be repeated too, if by r²SCAN's differences of energy it would come within 0.2 eV of being stable in HSE06, or within 0.8 eV where it has more such bonds than r²SCAN's choice. That added one run, at a charge of −1, but that changes none of the stable states.", "As the Fermi level rises through the gap, the defect's charge goes from +1 to −2, then −3. (+1/−2) lies 0.90 eV above the valence-band top and 1.27 eV below the conduction-band bottom. It takes more than one electron at once (negative U), and there the charge 0 lies 0.23 eV higher and −1 lies 0.15 eV higher. (−2/−3) lies 1.18 eV above the valence-band top and 0.98 eV below the conduction-band bottom.", "Counting from the valence-band top, the study from r²SCAN's energies, in the same gap, has (+1/−2) at 0.76 eV; (−2/−3) at 1.21 eV.", "At a charge of −3, its 4 nearest P (at first 2.36 Å away) move about 0.2 Å inwards. At a charge of −2, with one unpaired electron and 49% of the atoms' spin on one P, its 4 nearest P (at first 2.36 Å away) move about 0.15 Å inwards. At a charge of +1, one P atom nearby moves 2.4 Å, into the empty site, and then has 3 P at 2.25 Å.", "No charge more positive than +1 was calculated, though one was stable low in the gap for most such vacancies that we took further, so a level may be missing. At a charge of +1 it has in effect become P on Ga's site beside a vacancy of P. No barrier to that change was calculated, so a plain vacancy may persist, with other levels. Only the nearest neighbours are listed, so longer bonds may be left out.", "The remaining notes are on the crystal's structure and ground state.", "The crystal lies 10 meV per atom above another structure of this formula, a measured one (COD 9008846) in space group F-43m."]}, "run_times": {"this_property": ["Our DFT code, r²SCAN single point (4 atoms, 144 k-points): 5 s on 4 vCPUs (Intel Xeon Platinum 8375C).", "Our DFT code, HSE06 single point with band energies (4 atoms, 144 k-points, bands at 2 k-points): 13 s on 16 vCPUs (AMD EPYC).", "Our DFT code, r²SCAN single point with band energies (4 atoms, 320 k-points, bands at 4 k-points): 5 s on 4 vCPUs (AMD EPYC).", "Our DFT code, r²SCAN DFPT Γ-point phonons, permittivity and Born charges with their ground state (4 atoms, 245 k-points, 600-point k-mesh for the density and further k-points of its own for the field's response): 34 s on 4 vCPUs (AMD EPYC).", "pydefect, finite-size charge corrections, 36 runs: 2 to 4 s each on 4 vCPUs, summing to 78 s.", "Its runs, timed or not, include those on the perfect crystal, and the semilocal search for the defect's structures."]}}